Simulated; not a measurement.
{"formula": "SrF", "space_group": "Fddd", "property": "Bader charges", "method": {"name": "r²SCAN, with Bader's analysis of the density", "program": "our DFT code", "known_error": "In our tests on over 100 crystals, our DFT code's and VASP's mean charges of an element differed by 0.01 e in the median, and by about 0.3 e at most, in perchlorates, where our DFT code's match a calculation with all the electrons."}, "notes": ["A Bader charge is not an oxidation state: in a salt it's usually smaller, and in an alloy it also counts how the atoms share the space.", "Our own script averages the atoms' charges, and gives any maximum of the density on a bond between two like atoms of a non-metal or metalloid to those atoms.", "Electrons between the atoms, as in an electride, count as an atom's unless the density has a maximum there."], "values": {"mean_charges_e": {"Sr": 1.2, "F": -0.93}, "mean_basin_volumes_Å3": {"Sr": 29.3, "F": 16.9}, "electrons_outside_the_atoms_per_formula_unit": 0.27}, "structure": {"origin_choice": 2, "cell": {"a": 8.126, "b": 8.962, "c": 11.636}, "sites": [["Sr", "16f", 0.125, 0.3508, 0.125], ["F", "16g", 0.125, 0.125, 0.2513]], "relaxed_in": "r²SCAN", "starting_structure": "a calculated one from the Alexandria database"}, "ground_state": {"method": "r²SCAN", "program": "our DFT code", "energy_above_hull_meV_per_atom": 83, "magnetic_order": "none"}, "notes_on_the_results": {"notes": ["The density has maxima away from the nuclei, whose 0.27 electrons per formula unit belong to no atom.", "The basins leave out 13% of the cell, where the density is under 0.001 electrons per bohr³ or belongs to no atom."]}, "run_times": {"this_property": ["Our DFT code, r²SCAN single point with Bader charges (8 atoms, 432 k-points): 26 s on 4 vCPUs (Intel Xeon)."]}}